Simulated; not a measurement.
{"formula": "CaV2O4", "space_group": "R3m", "property": "magnetic ground state among collinear orders", "method": {"name": "r²SCAN+U (U = 1 eV on V)", "program": "dft", "known_error": "On oxides and halides with a U in our tests, it told rightly whether a magnet has a net moment or is an antiferromagnet in 158 of 184, missed measured ordered moments by 0.3 μB on average, and gave an order to 10 of 11 that really have none. Its competing phases and elements may have used any of our builds. Put on one zero, their energies agreed within 0.13 meV per atom in nine of ten, but about one magnetic run in fifty ended in another state."}, "notes": ["The moments are spins alone, and a site's is that within a sphere whose radius is about 0.4 of its atom's shortest bond.", "A label such as V1 counts that element's sites, in the structure's order.", "In our tests on oxides, the gap in r²SCAN with a U missed measured ones by 0.5 eV on average, and was about as often too wide as too narrow."], "caution": "Some of these results are doubtful; see the notes after them.", "structure": {"cell": {"a": 6.105, "c": 15.719}, "sites": [["Ca", "3a", 0, 0, 0], ["Ca", "3a", 0, 0, 0.3758], ["V", "3a", 0, 0, 0.6201], ["V", "9b", 0.1695, 0.8305, 0.8327], ["O", "3a", 0, 0, 0.2357], ["O", "3a", 0, 0, 0.7458], ["O", "9b", 0.1481, 0.8519, 0.1016], ["O", "9b", 0.1701, 0.8299, 0.5715]], "relaxed_in": "r²SCAN+U (U = 1 eV on V)", "starting_structure": "a calculated one from the Materials Project"}, "values": {"magnetic_order": "antiferromagnetic", "kind_of_order_is_decided_in_this_method": true, "net_moment_μB_per_formula_unit": 0.0, "site_moments_μB": {"V1": [1.53, -1.53], "V2": [1.5, -1.5], "O1": [0.05, -0.05]}, "list_of_orders": [{"order": "the ground state's order (spins opposed in none of the V2–V2 pairs at 2.99 Å, 2/3 at 3.15 Å and 1/3 of the V1–V2 pairs at 3.79 Å)", "energy_meV_per_magnetic_atom": -14.1}, {"order": "spins opposed in 2/3 of the V2–V2 pairs at 2.99 Å, 2/3 at 3.15 Å and 1/3 of the V1–V2 pairs at 3.79 Å", "energy_meV_per_magnetic_atom": -12.3}, {"order": "spins opposed in 2/3 of the V2–V2 pairs at 2.99 Å, 2/3 at 3.15 Å and 2/3 of the V1–V2 pairs at 3.79 Å", "energy_meV_per_magnetic_atom": -6.4}, {"order": "parallel spins", "energy_meV_per_magnetic_atom": 0}]}, "ground_state": {"method": "r²SCAN+U", "program": "dft", "energy_above_hull_meV_per_atom": 136}, "notes_on_the_results": {"notes": ["By their coarse meshes of k-points, the list's energies can be several meV off.", "The crystal lies 136 meV per atom above another structure of this formula, one from the Materials Project in space group P2_1/c.", "Spins are parallel out to 3.00 Å, and opposed in 2/3 of the V2–V2 pairs at 3.10 Å and in 1/3 of the V1–V2 pairs at 3.59 Å. The spins form (012) layers 1.0 to 2.2 Å apart, three up and three down.", "This is the lowest state found from ten collinear starts. The list's distances and energies, per V, are from rougher runs with fewer k-points, on the structure relaxed from parallel spins. With the two compared states relaxed and with the full k-points, this state lies 19.8 meV per V below parallel spins. The list leaves out further states, from +2.1 up.", "In its magnetic order, a distortion strains the crystal by up to 0.5% and shifts atoms by up to 0.03 Å, which is averaged out in the structure that is given.", "The electrons with a U may settle in several states, and this is the lowest that a search found in this cell."]}}